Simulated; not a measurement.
{"formula": "ScFeRu4Ga2", "space_group": "P4/mmm", "property": "altermagnetism and spin splitting", "method": {"name": "r²SCAN", "program": "dft", "known_error": "Its classing of a given order agreed with a second analysis for all 137 antiferromagnets in our tests, so it is as sure as the calculated order and structure."}, "notes": ["In the calculated order, spins are opposed in half of the Fe–Fe pairs at 4.27 Å and in all at 6.04 Å. The real crystal's pattern can be another.", "The remaining notes are on the crystal's structure and ground state.", "r²SCAN can give a metal moments that are too large, or that the real one lacks, and can choose the wrong order."], "structure": {"cell": {"a": 4.27, "c": 6.119}, "sites": [["Sc", "1a", 0, 0, 0], ["Fe", "1d", 0.5, 0.5, 0.5], ["Ru", "4i", 0, 0.5, 0.267], ["Ga", "1b", 0, 0, 0.5], ["Ga", "1c", 0.5, 0.5, 0]], "relaxed_in": "r²SCAN", "starting_structure": "a calculated one from the Open Quantum Materials Database"}, "values": {"is_altermagnet": false, "largest_spin_moment_within_a_sphere_μB": 2.86}, "ground_state": {"method": "r²SCAN", "program": "dft", "energy_above_hull_meV_per_atom": 0, "magnetic_order": "antiferromagnetic"}, "notes_on_the_results": {"notes": ["It isn't an altermagnet, since a translation takes one spin's atoms to the other's, which makes the two spins' bands the same at every k-point. None of the orders that were searched is one."]}}